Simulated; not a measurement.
{"formula": "Ca2AgAuSb2", "space_group": "Pm", "property": "Bader charges", "method": {"name": "r²SCAN+rVV10, with Bader's analysis of the density", "program": "our DFT code", "known_error": "In our tests on over 100 crystals, our DFT code's and VASP's mean charges of an element differed by 0.01 e in the median, and by about 0.3 e at most, in perchlorates, where our DFT code's match a calculation with all the electrons."}, "notes": ["Sites are numbered by element in the order of the structure's list, and are given only where an element's atoms differ by 0.05 e or more.", "A Bader charge is not an oxidation state: in a salt it's usually smaller, and in an alloy it also counts how the atoms share the space.", "Our own script averages the atoms' charges, and gives any maximum of the density on a bond between two like atoms of a non-metal or metalloid to those atoms.", "Electrons between the atoms, as in an electride, count as an atom's unless the density has a maximum there.", "The values leave out spin–orbit coupling."], "caution": "The crystal's structure or ground state is in some doubt; see the notes after the results.", "structure": {"cell": {"a": 8.261, "b": 4.768, "c": 15.818, "beta": 100.03}, "sites": [["Ca", "1a", 0, 0, 0], ["Ca", "1a", 0.2485, 0, 0.7498], ["Ca", "1a", 0.4979, 0, 0.4986], ["Ca", "1a", 0.7486, 0, 0.2493], ["Ca", "1b", 0.246, 0.5, 0.2484], ["Ca", "1b", 0.4951, 0.5, 0.9969], ["Ca", "1b", 0.7462, 0.5, 0.7486], ["Ca", "1b", 0.9968, 0.5, 0.4995], ["Ag", "1a", 0.4346, 0, 0.3109], ["Ag", "1a", 0.6842, 0, 0.0609], ["Ag", "1a", 0.9349, 0, 0.8116], ["Ag", "1b", 0.9352, 0.5, 0.312], ["Au", "1a", 0.1867, 0, 0.5631], ["Au", "1b", 0.1866, 0.5, 0.0615], ["Au", "1b", 0.4344, 0.5, 0.8096], ["Au", "1b", 0.6839, 0.5, 0.5624], ["Sb", "1a", 0.1227, 0, 0.3744], ["Sb", "1a", 0.373, 0, 0.1238], ["Sb", "1a", 0.6225, 0, 0.8735], ["Sb", "1a", 0.8726, 0, 0.6239], ["Sb", "1b", 0.1221, 0.5, 0.8739], ["Sb", "1b", 0.3721, 0.5, 0.6237], ["Sb", "1b", 0.6221, 0.5, 0.3736], ["Sb", "1b", 0.8719, 0.5, 0.1237]], "relaxed_in": "r²SCAN+rVV10", "starting_structure": "a calculated one from the Open Quantum Materials Database"}, "values": {"mean_charges_e": {"Ca": 1.41, "Ag": -0.53, "Au": -1.0, "Sb": -0.65}, "charges_of_unlike_sites_e": {"Sb1": -0.78, "Sb2": -0.64, "Sb3": -0.66, "Sb4": -0.53, "Sb5": -0.66, "Sb6": -0.37, "Sb7": -0.78, "Sb8": -0.78}, "mean_basin_volumes_Å3": {"Ca": 13.9, "Ag": 24.1, "Au": 28.1, "Sb": 36.6}}, "ground_state": {"method": "r²SCAN+rVV10", "program": "our DFT code", "energy_above_hull_meV_per_atom": 43, "magnetic_order": "none"}, "notes_on_the_results": {"notes": ["The remaining notes are on the crystal's structure and ground state.", "The ground state's bands, in r²SCAN+rVV10, touch or overlap only slightly, and that functional can close a real gap."]}, "run_times": {"this_property": ["Our DFT code, r²SCAN+rVV10 single point with Bader charges (24 atoms, 162 k-points): 95 s on 16 vCPUs (AMD EPYC)."]}}